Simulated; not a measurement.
{"formula": "Li4PtSiO6", "space_group": "C2", "property": "spin–orbit splittings at the band edges", "method": {"name": "r²SCAN with spin–orbit coupling", "program": "dft", "known_error": "In our tests on 11 semiconductors with no atom heavier than tellurium, r²SCAN's split-off energies were typically 5% under the measured ones (in Carrier and Wei, arXiv:cond-mat/0403409), while its gaps are usually too narrow, and its spin splittings have had only one test against measurement (Sakano et al., arXiv:1205.3005)."}, "notes": ["The bands, and so the gap, were made self-consistent with spin–orbit coupling, with no atom moved.", "The ground state's gap with the coupling is from another run, whose band edges were sought in another way.", "Coordinates of k are in the reciprocal axes of the conventional cell.", "The remaining notes are on the crystal's structure and ground state.", "In our tests on compounds of Rh, Ir, Pd, Pt or Au with oxygen or a halogen, the gap in r²SCAN was typically 30 to 50% narrower than HSE06's, which may itself be too wide."], "values": {"r²SCAN_gap_without_the_coupling_eV": 2.99, "r²SCAN_gap_with_the_coupling_eV": 2.93, "valence_top_at": "near k = (0.28, 0.97, −0.11)", "conduction_bottom_at": "near k = (0.11, 0.97, 0.43)", "valence_spin_splitting_meV": 170, "conduction_spin_splitting_meV": 34, "conduction_spin_splitting_coefficient_α_eV_Å": 0.17}, "structure": {"cell": {"a": 4.978, "b": 8.637, "c": 4.99, "beta": 109.63}, "sites": [["Li", "2a", 0, 0, 0], ["Li", "2a", 0, 0.3257, 0], ["Li", "2a", 0, 0.6707, 0], ["Li", "2b", 0, 0.1642, 0.5], ["Pt", "2b", 0, 0.4979, 0.5], ["Si", "2b", 0, 0.8316, 0.5], ["O", "4c", 0.2173, 0.6808, 0.7226], ["O", "4c", 0.224, 0.8344, 0.2831], ["O", "4c", 0.2283, 0.9778, 0.7221]], "relaxed_in": "r²SCAN", "starting_structure": "a calculated one from the Open Quantum Materials Database"}, "ground_state": {"method": "r²SCAN", "program": "dft", "energy_above_hull_meV_per_atom": 38, "magnetic_order": "none"}, "notes_on_the_results": {"notes": ["Without the coupling, the valence edge at the zone-boundary point k = (0, 1, 0) has three levels within 871 meV. With it, the second pair of levels there lies 489 meV lower than the first, and the third 1.04 eV lower. The closest fit to one threefold level has a split-off energy of 494 meV. That doesn't count as a value, since levels so far apart may be unrelated, and fit by chance.", "Without the coupling, the conduction edge isn't a threefold level that lies clear of the other bands, so it gets no split-off energy.", "Spins at the valence edge: the band's two branches lie 169 meV apart, with their spins roughly along [1 0 3]. The edge is a valley away from the k-points at which time reversal makes them meet, so it has no linear coefficient. Of such points the band comes nearest to the edge at the zone-boundary point k = (0, 1, 0), 40 meV lower, near which its branches part by 2αk, with α of 0.23 eV Å across [0 1 0] and next to nothing along it.", "Spins at the conduction edge: the band's two branches lie 34 meV apart. The edge lies 0.148 Å⁻¹ from the zone-boundary point k = (0, 1, 0.5), where time reversal makes them meet, and 11 meV lower than the band there. Near that point they part by 2αk, with a linear coefficient α of 0.17 eV Å roughly along [3 0 1] and next to nothing across it. The spins keep mostly to one axis, roughly along [2 0 −1]. Their component along it makes up 100% of their squared length, with each direction of k weighted by its splitting squared. Rashba's pattern makes up 18% of the spins' squared length, with the same weights."]}, "run_times": {"this_property": ["r²SCAN+SOC single point with band energies (12 atoms, 100 k-points, with a search for the band edges over many further k-points): 21 s on 16 vCPUs (Intel Xeon)."]}}